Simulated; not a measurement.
{"property": "formation energy and charge levels of a defect in a 2D semiconductor or insulator", "host": "monolayer PtS₂ (1T)", "formula": "PtS2", "defect": "Si on a site of S", "symbol": "Si_S", "series": ["Atoms on a site of S, in monolayer PtS₂, with what is put in changing", "Monolayers with Si on the site of an anion, with the host changing"], "method": "Plane-wave PAW DFT in our DFT code, on a free-standing monolayer that repeats only in its plane, with no symmetry and no vibrations. r²SCAN+rVV10 made 77 rough relaxations in a cell of 36 sites at one k-point, from different sites, remade bonds, random moves and net spins, and from the lowest neutral shapes among 120 relaxations in the learned potential PET-MAD and in another. r²SCAN+rVV10 relaxed the lowest few at each charge in the main cell of 75 sites at Γ, and HSE06, which has no dispersion here, relaxed the lowest few of those, and each charge's shape at the next. r²SCAN+rVV10 also tried HSE06's lowest. rev-vdW-DF2 relaxed only r²SCAN+rVV10's lowest, or failing that HSE06's. Each of these three functionals has its own lattice, which is held. Forces were brought under 0.025 eV/Å. The charges from −2 to +2 were tried. The screened hybrid is a single point on HSE06's structure. It is r²SCAN with a share of exact exchange that follows the sheet's calculated screening, from 7% at short range to 100% at long range. Spin–orbit coupling is only in the values that name it, which are single points with any moment along the normal. Each listed charge's lowest state in the main cell was tested by our DFT code's search for lower electronic states. A charged cell is corrected to a lone defect by our own form of the dielectric-slab correction (after Komsa and others, Phys. Rev. X 4, 031044), with r²SCAN+rVV10's static polarisabilities and the far atoms' potentials.", "lab_check_and_known_error": "This kind missed its lab check for levels, sites and ionisation energies, and passed it for the type of doping. The levels were measured by tunnelling in Mo and W dichalcogenides on substrates, while these sheets are free, and are themselves uncertain by 0.1 to 0.35 eV. With spin–orbit shifts added, HSE06's one-electron levels missed 21 measured depths by 0.30 eV on average (14% of the gap, against a mark of 10%), mostly by being shallower, and ordered 87% of clearly different pairs rightly. Its charge transition levels missed 12 by 0.29 eV (15%), the screened hybrid's by 0.27 (14%), and both ordered only 55% rightly. HSE06 had the measured type of doping in 24 of 26 cases, and the site, shape or spin in 10 of 14, some of them measured on thicker crystals, and two hosts' ionisation energies missed by 3% on average. Before doubtful measurements were set aside those were 25 of 29, 10 of 15 and, for three hosts, 6%. No formation energy was checked against a measurement. In r²SCAN+rVV10, and mostly in Mo and W dichalcogenides, a cell about twice as large moved formation energies and levels by 0.02 eV on average (under 1% of the mean energy or gap), though a shallow carrier's can move by 0.2. In that functional VASP repeated 49 formation energies to 0.02 eV on average (0.7% of their mean size), and 99 levels to under 0.01 eV (0.3% of the gap). In 59 cases from across this kind, a search with three times the starts found an HSE06 state that was over 0.1 eV lower (4% of a typical gap) at 10 of 195 charges, by up to 0.85 eV, though at none in a Mo or W dichalcogenide.", "definitions": "A defect counts as named while its guests stay near their sites and no other atom leaves its own by most of a bond. Other defects of the same atoms, such as swaps, weren't searched in full. Charge transition levels are thermodynamic, between the lowest shapes and spins found at each charge, and include the weakly screened energy of charging a sheet in vacuum. Of the band gaps, only the screened hybrid's and G₀W₀'s have that energy too, so a level just beyond another method's edge (a negative depth) can be inside a free sheet's gap. The screened hybrid's depths can be a few tenths of an eV too large, as its gap is mostly wider than G₀W₀'s and lacks spin–orbit coupling. A substrate or a dielectric would narrow the gap, and make donors and acceptors shallower. A carrier spreads over the cell if its mean weight on the outer half of the atoms is over 60% of that on all. A charge that is only such a carrier isn't counted, and a method that doesn't hold a charge has no value for its levels. A defect that is positive at mid-gap acts as a donor, and one that is negative as an acceptor, while a neutral one may still be a deep trap. There two charges are given where a level lies within 0.1 eV, and a neutral defect's spread carrier counts as given up. The screening length is 2π times the in-plane polarisability. One-electron levels are Kohn–Sham eigenvalues above that method's valence band, aligned by the far atoms with no charge correction. They're among the ten bands on either side of the last filled one, less those that spread over the cell. Without spin or spin–orbit coupling each holds two electrons. HSE06's solid reservoirs have r²SCAN+rVV10's cells, which are scaled to its own minimum unless they hold layers, chains or molecules. In a limit that is rich in one of the host's elements, the monolayer sets the other's, and no further compound is considered. A method in which the monolayer is unstable against its elements has no such limits. Heights count from the bent sheet, and nearest atoms are in Å from the defect's middle, with z along the normal. Moments are Hirshfeld's. A small v is a vacancy.", "notes": ["HSE06 suits metals poorly, so its formation energies that rest on metallic Pt are less sure, though the levels don't rest on that. In HSE06, r²SCAN+rVV10 and rev-vdW-DF2 that metal has a cohesion of about 4.9, 6.1 and 5.9 eV an atom.", "In HSE06 and r²SCAN+rVV10 neutral Si_S is metastable, since the same atoms are lower as another defect, which is described at the end. No barrier between them was calculated, and no other neutral value is of that form.", "In HSE06 the level to the charge +2 lies well inside the valence band, and isn't listed.", "In HSE06 the level to the charge -2 lies well inside the conduction band, and isn't listed.", "In HSE06 the charge +1 is stable over less than 0.15 eV, which is within the method's error."], "host_values": {"lattice_constants_Å": {"HSE06": [3.525], "r²SCAN+rVV10": [3.524], "rev-vdW-DF2": [3.551]}, "bonds_in_HSE06_Å": {"Pt–S": [2.38]}, "band_gap_eV": {"HSE06": 2.69, "screened hybrid": 3.16, "r²SCAN+rVV10": 2.06, "rev-vdW-DF2": 1.76, "r²SCAN+rVV10 with spin–orbit coupling": 2.02, "G₀W₀ from r²SCAN, on HSE06's structure": 3.03}, "valence_band_from_the_vacuum_eV": {"HSE06": -7.02, "screened hybrid": -7.26, "r²SCAN+rVV10": -6.68, "rev-vdW-DF2": -6.56, "r²SCAN+rVV10 with spin–orbit coupling": -6.6}, "static_screening_length_in_r²SCAN+rVV10_Å": 37.1, "carriers_trapped_by_the_perfect_sheet": {"about": "In the same cells and methods, the sheet with no defect was searched for a pair of holes or of electrons that traps itself, from joined atoms and broken bonds, and in HSE06 for a single carrier, from a few distortions. A positive depth means that they are lower trapped than in the band, and a negative one that the state is metastable. No barrier to trapping was calculated, and none of this was checked against a measurement.", "states": [{"carriers": "an electron", "structure_in_HSE06": "No bond is made or broken. The largest moment is 0.37 μB, on Pt.", "transition": "(0/-1)", "below_the_conduction_band_eV": {"HSE06": -0.29, "screened hybrid": 0.0}}, {"carriers": "a hole", "structure_in_HSE06": "No bond is made or broken. The largest moment is 0.27 μB, on S.", "transition": "(+1/0)", "above_the_valence_band_eV": {"HSE06": -0.38}}]}, "formation_energy_eV_per_formula_unit": {"HSE06": -1.43, "r²SCAN+rVV10": -1.1, "rev-vdW-DF2": -0.99}}, "formation_energy_when_neutral_eV": {"caution": "Some of these results are doubtful; see the notes after them.", "from diamond-structure Si and α-S": {"HSE06": 1.39, "r²SCAN+rVV10": 1.45, "rev-vdW-DF2": 1.27}, "on the two limits": "They are lower bounds, since a guest's own compounds with the host's elements may form first, which can raise them by several eV.", "Pt-rich, with Si from diamond-structure Si": {"HSE06": 0.67, "r²SCAN+rVV10": 0.9, "rev-vdW-DF2": 0.77}, "S-rich, with Si from diamond-structure Si": {"HSE06": 1.39, "r²SCAN+rVV10": 1.45, "rev-vdW-DF2": 1.27}, "notes_on_the_results": {"caution": ["At the charge 0 the same atoms were 0.5 eV lower as another defect, in HSE06, which isn't counted."]}}, "charge_with_the_Fermi_level_at_mid_gap": {"HSE06": "0", "screened hybrid": "0", "r²SCAN+rVV10": "0", "rev-vdW-DF2": "0"}, "charges_stable_within_the_gap": {"HSE06": [1, 0, -1], "screened hybrid": [1, 0, -1]}, "charge_transition_levels": [{"transition": "(+1/0)", "caution": "Some of these results are doubtful; see the notes after them.", "from_the_vacuum_eV": {"HSE06": -6.92, "screened hybrid": -6.86, "r²SCAN+rVV10": -6.75, "rev-vdW-DF2": -6.7, "r²SCAN+rVV10 with spin–orbit coupling": -6.74}, "above_the_valence_band_eV": {"HSE06": 0.09, "screened hybrid": 0.4, "r²SCAN+rVV10": -0.07, "rev-vdW-DF2": -0.13, "r²SCAN+rVV10 with spin–orbit coupling": -0.14}, "below_the_conduction_band_eV": {"HSE06": 2.6, "screened hybrid": 2.76, "r²SCAN+rVV10": 2.13, "rev-vdW-DF2": 1.89, "r²SCAN+rVV10 with spin–orbit coupling": 2.15}, "notes_on_the_results": {"caution": ["At the charge 0 the same atoms were 0.5 eV lower as another defect, in HSE06, which isn't counted."]}}, {"transition": "(0/-1)", "caution": "Some of these results are doubtful; see the notes after them.", "from_the_vacuum_eV": {"HSE06": -5.04, "screened hybrid": -5.07, "r²SCAN+rVV10": -5.02, "rev-vdW-DF2": -4.98, "r²SCAN+rVV10 with spin–orbit coupling": -5.0}, "above_the_valence_band_eV": {"HSE06": 1.98, "screened hybrid": 2.19, "r²SCAN+rVV10": 1.66, "rev-vdW-DF2": 1.58, "r²SCAN+rVV10 with spin–orbit coupling": 1.6}, "below_the_conduction_band_eV": {"HSE06": 0.71, "screened hybrid": 0.97, "r²SCAN+rVV10": 0.4, "rev-vdW-DF2": 0.18, "r²SCAN+rVV10 with spin–orbit coupling": 0.41}, "notes_on_the_results": {"caution": ["At the charge 0 the same atoms were 0.5 eV lower as another defect, in HSE06, which isn't counted."]}}], "agreement_of_the_methods": "HSE06, r²SCAN+rVV10 and rev-vdW-DF2 agree on the sign of the formation energy from the elements, and span 0.18 eV, or 12% of the largest. HSE06, screened hybrid, r²SCAN+rVV10 and rev-vdW-DF2 agree on its charge at mid-gap. From the vacuum, the 4 functionals' (+1/0) levels span 0.22 eV, or 8% of HSE06's gap. From the vacuum, the 4 functionals' (0/-1) levels span 0.09 eV, or 3% of HSE06's gap.", "states": [{"charge": 1, "method": "HSE06", "net_spin_μB": 1, "structure": "One Si lies 0.45 Å inwards and 0.06 Å sideways from a site of S, with 3 Pt at 2.23 and 2.27 (×2) Å.", "largest_moments_μB": ["S 0.29", "S 0.20", "Pt 0.07", "Si 0.05", "Pt 0.05"], "Bader_charges_e": ["Si +1.89"], "one_electron_levels_in_the_gap_eV": {"HSE06": ["0.12: up, filled, 71% on S, 21% on Pt, 8% on Si", "1.99: up, empty, 34% on Si, 33% on Pt, 33% on S", "2.65: up, empty, 59% on S, 40% on Pt", "0.25: down, filled, 70% on S, 22% on Pt, 8% on Si", "0.65: down, empty, 66% on S, 24% on Pt, 10% on Si", "2.08: down, empty, 36% on S, 32% on Si, 31% on Pt", "2.67: down, empty, 59% on S, 40% on Pt"], "r²SCAN+rVV10 with spin–orbit coupling": ["0.07: filled", "0.14: filled", "0.24: empty", "1.37: empty", "1.42: empty", "1.96 (×2): empty", "1.99 (×2): empty"]}, "charge_correction_eV": 0.82, "nearest_atoms": ["Si 0.00 0.00 0.82", "Pt -0.03 -2.09 0.05", "Pt 1.80 1.15 0.06", "Pt -1.83 1.14 0.06", "S 1.73 -0.94 -1.15", "S -1.77 -0.95 -1.16", "S -0.02 2.12 -1.18", "S -3.56 0.08 1.27", "S 3.53 0.09 1.27", "S 1.74 -3.07 1.26", "S -1.80 3.15 1.26", "S -1.79 -3.08 1.25", "S 1.78 3.16 1.25"]}, {"charge": 0, "method": "HSE06", "net_spin_μB": 0, "structure": "One Si lies 0.46 Å inwards from a site of S, with 3 Pt at 2.26 Å.", "Bader_charges_e": ["Si +1.95"], "one_electron_levels_in_the_gap_eV": {"HSE06": ["0.30 (×2): filled, 70% on S, 22% on Pt, 8% on Si", "2.17: empty, 34% on S, 34% on Si, 32% on Pt", "2.68: empty, 59% on S, 40% on Pt"], "r²SCAN+rVV10 with spin–orbit coupling": ["0.20 (×2): filled", "0.27 (×2): filled", "1.54 (×2): empty", "2.01 (×2): empty"]}, "nearest_atoms": ["Si 0.00 0.00 0.78", "Pt 0.00 -2.12 0.01", "Pt -1.84 1.06 0.01", "Pt 1.84 1.06 0.01", "S -1.76 -1.02 -1.19", "S 1.76 -1.02 -1.19", "S 0.00 2.04 -1.19", "S 1.77 -3.10 1.23", "S 3.57 0.02 1.23", "S -3.57 0.02 1.23", "S -1.80 3.08 1.23", "S 1.80 3.08 1.23", "S -1.76 -3.10 1.23"]}, {"charge": -1, "method": "HSE06", "net_spin_μB": 1, "structure": "One Si lies 0.15 Å inwards from a site of S, with 3 Pt at 2.33 Å.", "largest_moments_μB": ["Si 0.48", "Pt 0.10", "Pt 0.10", "Pt 0.10", "S 0.06", "S 0.06", "S 0.06"], "Bader_charges_e": ["Si +1.54"], "one_electron_levels_in_the_gap_eV": {"HSE06": ["0.45 (×2): up, filled, 69% on S, 23% on Pt, 8% on Si", "1.07: up, filled, 39% on S, 35% on Si, 26% on Pt", "0.59 (×2): down, filled, 67% on S, 23% on Pt, 10% on Si", "2.51: down, empty, 34% on Pt, 34% on Si, 32% on S"], "r²SCAN+rVV10 with spin–orbit coupling": ["0.04 (×2): filled", "0.37: filled", "0.45: filled", "0.50: filled", "0.58: filled", "0.97: filled", "1.94: empty"]}, "charge_correction_eV": 0.77, "nearest_atoms": ["Si 0.00 0.00 1.09", "Pt 0.00 -2.08 0.02", "Pt -1.80 1.04 0.02", "Pt 1.80 1.04 0.02", "S -1.74 -1.01 -1.17", "S 1.74 -1.01 -1.17", "S 0.00 2.01 -1.17", "S -1.79 3.07 1.22", "S 1.77 -3.09 1.22", "S 3.56 0.01 1.22", "S 1.79 3.07 1.21", "S -1.77 -3.09 1.22", "S -3.56 0.01 1.22"]}], "lowest_neutral_shapes_of_the_search": [{"method": "r²SCAN+rVV10, roughly, in the small cell", "above_the_lowest_eV": 0.0, "net_spin_μB": 0, "structure": "One Si lies 0.42 Å inwards from a site of S, with 3 Pt at 2.26 Å."}, {"method": "r²SCAN+rVV10, roughly, in the small cell", "above_the_lowest_eV": 0.6, "net_spin_μB": 2, "structure": "One Si lies 0.07 Å inwards and 0.06 Å sideways from a site of S, with 3 Pt at 2.31, 2.35 and 2.40 Å."}, {"method": "r²SCAN+rVV10, roughly, in the small cell", "above_the_lowest_eV": 1.16, "net_spin_μB": 0, "structure": "One Si lies 0.33 Å outwards and 0.32 Å sideways from a site of S, with 3 Pt at 2.40 (×2) and 2.83 Å."}], "the_same_neutral_atoms_as_another_defect": {"lower_by_eV": {"HSE06": 0.48, "r²SCAN+rVV10": 0.44}, "method": "HSE06", "net_spin_μB": 0, "structure": "One Pt lies 0.20 Å outwards and 0.23 Å sideways from a site of S, with 1 Si at 2.33 Å and 2 Pt at 2.57 Å. One Si lies on a site of Pt, with 5 S at 2.32 (×3) and 2.35 (×2) Å and 1 Pt at 2.33 Å. Those two sites are 2.38 Å apart."}, "run_times": ["r²SCAN+rVV10 single point in our DFT code (36 atoms): 13 s on 4 vCPUs (AMD EPYC).", "r²SCAN+rVV10 rough relaxations of the search, up to eight in turn, in our DFT code, 18 runs (36 atoms): 19 to 552 s each on 4 vCPUs (AMD EPYC 9755).", "relaxations with a learned potential, and not DFT (36 atoms): 3 s on one shared H100.", "relaxations with the learned potential PET-MAD, and not DFT (36 atoms): 47 s on 16 vCPUs (Intel Xeon).", "r²SCAN+rVV10 single point in our DFT code, 7 runs (75 atoms): 23 to 109 s each on 16 vCPUs (AMD EPYC, AMD EPYC 9755, Intel Xeon 6975P-C).", "r²SCAN+rVV10 relaxation in our DFT code, 9 runs (75 atoms): 54 to 172 s each on 16 vCPUs (AMD EPYC 9755, Intel Xeon 6975P-C).", "HSE06 single point in our DFT code (75 atoms): 12 s on one H200.", "HSE06 relaxation in our DFT code, 12 runs (75 atoms): 12 to 18 s each on one H100.", "r²SCAN+rVV10 search for a lower electronic state in our DFT code, 6 runs (75 atoms): 180 to 386 s each on 16 vCPUs (AMD EPYC 9755, Intel Xeon 6975P-C).", "HSE06 search for a lower electronic state in our DFT code, 6 runs (75 atoms): 21 to 32 s each on one H100.", "screened hybrid single point in our DFT code (75 atoms): 20 s on one H200.", "screened hybrid single point with a search for a lower electronic state in our DFT code, 5 runs (75 atoms): 29 to 67 s each on one H100.", "rev-vdW-DF2 single point in our DFT code (75 atoms): 12 s on 16 vCPUs (AMD EPYC).", "rev-vdW-DF2 relaxation with a search for a lower electronic state in our DFT code, 5 runs (75 atoms): 37 to 130 s each on 16 vCPUs (AMD EPYC 9755, Intel Xeon 6975P-C).", "r²SCAN+rVV10 spin–orbit single point in our DFT code (75 atoms): 12 s on one H200.", "r²SCAN+rVV10 spin–orbit single point with a search for a lower electronic state in our DFT code, 5 runs (75 atoms): 15 to 23 s each on one H100."]}